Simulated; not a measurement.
{"formula": "La2SnGe2", "space_group": "P4/mbm", "property": "band gap", "method": {"name": "HSE06, without phonons or spin–orbit coupling", "program": "dft", "known_error": "In our tests HSE06 closed several narrow gaps, of up to 0.3 eV, and an optical one of 0.75 eV. A zero can also be false where the real crystal has a lower symmetry."}, "structure": {"cell": {"a": 7.706, "c": 4.485}, "sites": [["La", "4g", 0.1809, 0.6809, 0], ["Sn", "2b", 0, 0, 0.5], ["Ge", "4h", 0.384, 0.884, 0.5]], "relaxed_in": "r²SCAN", "starting_structure": "a calculated one from the Open Quantum Materials Database"}, "values": {"band_gap_eV": 0.0, "band_gap_with_spin_orbit_eV": null}, "ground_state": {"method": "r²SCAN", "program": "dft", "energy_above_hull_meV_per_atom": 0, "band_gap_eV": 0.0, "band_gap_with_spin_orbit_eV": 0.0, "magnetic_order": "none"}, "notes_on_the_results": {"notes": ["HSE06 with spin–orbit coupling wasn't run, since so plain a metal would have no gap with it either."]}, "run_times": {"this_property": ["HSE06 single point with band energies (10 atoms, 54 k-points, bands at 6 k-points): 32 s on 16 vCPUs (AMD EPYC)."]}}